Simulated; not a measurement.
{"formula": "La2FePt3Ge4", "space_group": "P-4m2", "property": "plasma frequency and Fermi velocity", "method": {"name": "r²SCAN", "program": "The DFT code and BoltzTraP2 26.3.1", "known_error": "In our tests on 28 metals, its plasma frequencies missed the measured ones by 13% in the median and were mostly too high, most of all in the magnets Fe and FeSn, at 1.7 and 2.6 times the measured."}, "notes": ["BoltzTraP2 interpolated the bands from 924 irreducible k-points. The sums over the Fermi surface are at 300 K, without spin–orbit coupling. The plasma frequency is Drude's, unscreened. All electrons are taken to have one mean free path λ, which isn't calculated. Correlations that make electrons heavier are left out.", "These are the figures of the magnetic order that is given, and can change much with that order.", "The remaining notes are on the crystal's structure and ground state.", "r²SCAN puts the magnetic metals Cr, Fe and Co too low in energy beside many of their compounds, so one that has been made can seem unstable, most of all where that element is among its competing phases.", "r²SCAN can give a metal moments that are too large, or that the real one lacks, and can choose the wrong order."], "structure": {"cell": {"a": 4.346, "c": 10.192}, "sites": [["La", "2g", 0, 0.5, 0.2519], ["Fe", "1a", 0, 0, 0], ["Pt", "1b", 0.5, 0.5, 0], ["Pt", "2g", 0, 0.5, 0.6241], ["Ge", "1c", 0.5, 0.5, 0.5], ["Ge", "1d", 0, 0, 0.5], ["Ge", "2g", 0, 0.5, 0.8724]], "relaxed_in": "r²SCAN", "starting_structure": "a calculated one from the Alexandria database"}, "values": {"plasma_frequency_eV": 2.18, "rms_fermi_velocity_1e5_m_per_s": 2.82, "resistivity_times_mean_free_path_1e-16_ohm_m2": 33.7, "lowest_plasma_frequency_eV": 1.32, "highest_plasma_frequency_eV": 2.5, "resistivity_times_mean_free_path_along_best_axis_1e-16_ohm_m2": 26.2, "resistivity_times_mean_free_path_along_worst_axis_1e-16_ohm_m2": 79.3}, "ground_state": {"method": "r²SCAN", "program": "dft", "energy_above_hull_meV_per_atom": 28, "magnetic_order": "antiferromagnetic"}, "notes_on_the_results": {"notes": ["The plasma frequency is 2.50 eV in the ab plane and 1.32 along c, with a root mean square of 2.18. On their own k-mesh, these sums have 0.44 states per eV and atom at the Fermi level.", "The resistivity times λ is 26.2 × 10⁻¹⁶ Ω m² in the ab plane and 79.3 along c, with a harmonic mean of 33.7."]}, "run_times": {"this_property": ["r²SCAN single point with band energies, 11 runs (20 atoms, 256 k-points, spin-polarised): from 48 s (bands at 30 k-points) to 5.7 min (bands at 320 k-points) on 16 vCPUs (AMD EPYC), summing to 39 min.", "BoltzTraP2, band interpolation and Boltzmann transport, 5 runs (20 atoms): from 4 s (16 bands, 30 irreducible k-points) to 10 s (16 bands, 924 irreducible k-points) on 4 vCPUs, summing to 27 s.", "Together these used 10 vCPU-hours."]}}